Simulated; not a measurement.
{"step": "Si–H → bare Si + H in a nearby bond, in a cell of charge −1", "site": "a dangling bond on Si, backed by two Si and one Ge (a centre of the Pb family)", "place": "0.9 Å into the Si₀.₇₅Ge₀.₂₅ from interface 1, strained Si₀.₇₅Ge₀.₂₅(001) under SiO₂", "stack": "SiO₂ on strained Si₀.₇₅Ge₀.₂₅(001)", "series": ["H that leaves one passivated site, to end in a nearby bond (at H106, a dangling bond on Si, backed by two Si and one Ge (a centre of the Pb family)) in a stack of SiO₂ on strained Si₀.₇₅Ge₀.₂₅(001), by the charge", "the step X–H → bare X + H in a nearby bond, in a cell of charge −1 (X is the site's own atom), at the dangling bonds in a stack of SiO₂ on strained Si₀.₇₅Ge₀.₂₅(001)"], "model": "The clean cell has 208 atoms and is 10.9 × 10.9 Å in the plane. It repeats 18 Å of Si₀.₇₅Ge₀.₂₅ and 12 Å of amorphous SiO₂, with no vacuum. In the plane the Si₀.₇₅Ge₀.₂₅ has r²SCAN's lattice constant of Si (a = 5.444 Å). The alloy is ordered, but its atoms that bond to the film's anions are all Si, and so are those that bear H. Its band edges are those of a 16-atom cell of another order, which in r²SCAN lay within 0.06 eV (about 10% of the gap) of the mean of six random 64-atom ones. The film is one small, fully bonded network of about 2.2 g/cm³, which stands in for the glass. The channel's atoms with one, two and three bonds to O number 2, 5 and 2 at interface 1, and 2, 5 and 0 at interface 2. The cell has the bonds of a model of SiO₂ on Si(001). That is one of 48 networks that were annealed by switching bonds under a model of springs, with six H atoms on chosen sorts of site. The learned potential PET-MAD relaxed the lowest, and r²SCAN chose among eight for a low energy, a clean gap, a small field in the channel and a usual density. The cell was aged until 47 anneals and pushes with PET-MAD proposed nothing that r²SCAN put 0.01 eV lower. r²SCAN then relaxed its atoms and its period. A real interface has many local structures, and this is only one. The disorder of so small a cell leaves a built-in field of about 0.5 V/nm in the film, in HSE06, which shifts its levels with depth. The alloy's order has two planes of pure Si and two of half Ge in turn, which a trend with depth will follow. The three planes beside interface 2 have no Ge.", "method": "Plane-wave PAW DFT in our DFT code, with waves that fade out about a cutoff of 510 eV and end at 561, the one k-point (¼, ¼, ¼) and 0.01 eV of Gaussian smearing. A model of springs sketched routes for this step, with its possible partners and the sides from which they meet. A learned potential followed those, and proposed 4 routes. The meta-GGA r²SCAN took a single point at each one's top, and relaxed the ends of each, with all atoms free in a fixed lattice. It ran a climbing-image nudged elastic band of five inner images on 2 of them, and the one with about the lowest top is given, with a preference for the named bonds and for low ends. The screened hybrid HSE06 then relaxed that route's ends and band again. The values in the double range-separated hybrid HISS are single points on HSE06's structures. A charge's periodic images are removed by this study's own solution of Komsa and Pasquarello's model for layered dielectrics. A band edge is the bulk's in the same functional, lined up by the potential in its layer. Every functional's start, top and end were solved with a search for lower electronic states. This is one step at one site of one model, and another mechanism can be lower. The energies have no vibrations, tunnelling or temperature.", "known_errors": "Against 10 measured activation energies of H₂'s reaction with dangling bonds and of the H's loss, with zero-point terms, HSE06 was 0.35 eV off on average (16% of their size). That missed our marks, but beat predicting no change between like cases. The others' mean misses were: HISS 0.36 eV (17%), r²SCAN 0.39 eV (18%). At the Si and Ge of a channel, its barriers counted from H₂ in the gas were on average 0.33 eV too low (21%), and its energies to free an H atom 0.48 eV too high (18%). Some of the measured barriers count from H₂ dissolved in the oxide, which could move that first error by 0.1 eV (6%) either way. Those are all in Si, SiGe, SiC or SiO₂, and no other material's, passivant's or step's energy was checked. In 162 cases drawn at random, a wider search from another seed found a top over 0.1 eV lower in r²SCAN for 11, by up to 1.05 eV (65% of its barrier). In 124 cases, VASP's r²SCAN barrier on the same structures differed by 0.01 eV on average (0.9%).", "notes": ["In HSE06 and r²SCAN H209 ends on Si92 alone, and not midway in a bond.", "In r²SCAN another route's end, with the products placed otherwise, lies 0.56 eV under this one's, so the barrier from there is that much higher.", "In HSE06, HISS and r²SCAN the start has an electron in the stack's own bands, or on atoms further from the site. Its energy then may depend on this thin cell, so no barrier or reaction energy uses it."], "conventions": "The reaction energy is the end's less the start's. Each is this route's own local minimum, with the reactants or the products side by side, and their lowest form can lie well under it. Atoms keep their numbers in the clean stack, but for added ones and the site's own H, which follow those, and z runs across the layers. Each near atom is given in one periodic image, so a bond may cross the cell's edge. An IAO charge is an atom's charge in our DFT code's intrinsic atomic orbitals. This thin cell's gap is wider than the bulk's, so it can hold a carrier on atoms that it would leave in a thick layer.", "bonds_in_HSE06": {"broken": ["Si100–H209"], "formed": ["Si92–H209"]}, "reverse_barrier_eV": {"HSE06": 0.04, "HISS": 0.04, "r²SCAN": 0.05}, "eV over the neutral passivated site alone and an electron at the conduction edge of Si₀.₇₅Ge₀.₂₅": {"top": {"HSE06": 2.69, "HISS": 2.96, "r²SCAN": 2.65}, "end": {"HSE06": 2.65, "HISS": 2.92, "r²SCAN": 2.6}}, "paths": {"HSE06": {"distance_along_it_angstrom": [0.0, 0.98, 1.93, 2.72, 3.78, 4.61, 5.37], "uncorrected_energy_eV": [0.0, 0.37, 1.9, 2.01, 2.23, 2.39, 2.35], "lengths_angstrom": {"Si83–H209": [3.99, 3.33, 2.78, 2.72, 2.34, 1.69, 2.22], "Si92–H209": [3.18, 2.82, 2.6, 2.65, 2.64, 2.15, 1.67], "Si100–H209": [1.49, 1.5, 1.84, 2.55, 3.24, 3.25, 3.19]}}, "r²SCAN": {"distance_along_it_angstrom": [0.0, 0.94, 1.94, 2.8, 3.7, 4.6, 5.34], "uncorrected_energy_eV": [0.0, 0.32, 1.83, 1.91, 2.1, 2.32, 2.27], "lengths_angstrom": {"Si83–H209": [4.01, 3.36, 2.79, 2.7, 2.39, 1.71, 2.27], "Si92–H209": [3.19, 2.85, 2.63, 2.66, 2.66, 2.08, 1.66], "Si100–H209": [1.49, 1.5, 1.88, 2.62, 3.22, 3.2, 3.15]}}}, "hydrogen's_vibrations_in_r²SCAN": {"moving_atoms_with_all_others_held": ["H209"], "harmonic_modes_per_cm": {"start": [583, 615, 2143], "top": ["372i", 334, 1027], "end": [419, 484, 1250]}, "zero_point_energy_to_add_eV": {"barrier": {"H": -0.123, "D": -0.087}, "reverse_barrier": {"H": -0.049, "D": -0.035}, "reaction_energy": {"H": -0.074, "D": -0.052}}}, "electrons_in_HSE06": {"gap of Si₀.₇₅Ge₀.₂₅, eV": 0.91, "start": {"iao_charges": {"H209": -0.07, "Si100": 0.06, "Si83": -0.03, "Si92": -0.11}, "hirshfeld_spins": {"Si32": 0.02, "Si8": 0.02, "Si38": 0.02, "Ge39": 0.02}}, "top": {"iao_charges": {"H209": -0.07, "Si100": -0.28, "Si83": 0.04, "Si92": -0.06}, "hirshfeld_spins": {"H209": 0.17, "Si83": 0.12, "Si92": 0.1, "Si74": 0.1}, "localised orbitals over the valence edge of Si₀.₇₅Ge₀.₂₅": [{"eV": 0.14, "spin": "down", "filling": 1.0, "largest_shares": {"Si100": 0.35, "Si105": 0.07, "Ge103": 0.06}}, {"eV": 0.34, "spin": "up", "filling": 1.0, "largest_shares": {"H209": 0.17, "Si83": 0.1, "Si92": 0.1, "Si74": 0.09}}, {"eV": 1.25, "spin": "down", "filling": 0.0, "largest_shares": {"H209": 0.13, "Si92": 0.07, "Si74": 0.07, "Si83": 0.07}}]}, "end": {"iao_charges": {"H209": -0.11, "Si100": -0.28, "Si83": 0.0, "Si92": -0.01}, "hirshfeld_spins": {"H209": 0.16, "Si92": 0.12, "Si99": 0.12, "Si83": 0.11}, "localised orbitals over the valence edge of Si₀.₇₅Ge₀.₂₅": [{"eV": 0.15, "spin": "down", "filling": 1.0, "largest_shares": {"Si100": 0.37, "Si105": 0.07}}, {"eV": 0.44, "spin": "up", "filling": 1.0, "largest_shares": {"H209": 0.16, "Si92": 0.11, "Si83": 0.11, "Si84": 0.1}}, {"eV": 1.39, "spin": "down", "filling": 0.0, "largest_shares": {"H209": 0.14, "Si84": 0.07, "Si83": 0.07, "Si92": 0.07}}]}}, "ends_in_HSE06": {"start": [{"atom": "H209", "bonds_angstrom": {"Si100": 1.488}}, {"atom": "Si100", "bonds_angstrom": {"H209": 1.488, "Si105": 2.304, "Si92": 2.321, "Ge93": 2.399}, "bond_angles_degrees": [100.0, 108.7, 109.6, 111.3, 112.0, 114.5]}, {"atom": "Si83", "bonds_angstrom": {"Si89": 2.312, "Si75": 2.314, "Si92": 2.336, "Si74": 2.371}, "bond_angles_degrees": [105.7, 105.9, 107.1, 110.6, 111.9, 115.6]}, {"atom": "Si92", "bonds_angstrom": {"Si100": 2.321, "Si83": 2.336, "Si99": 2.346, "Si84": 2.348}, "bond_angles_degrees": [103.8, 105.8, 108.0, 109.2, 111.7, 118.3]}], "end": [{"atom": "H209", "bonds_angstrom": {"Si92": 1.675}}, {"atom": "Si100", "bonds_angstrom": {"Si105": 2.316, "Si92": 2.354, "Ge93": 2.454}, "bond_angles_degrees": [89.2, 101.2, 101.9]}, {"atom": "Si83", "bonds_angstrom": {"Si89": 2.313, "Si75": 2.321, "Si74": 2.36, "Si92": 2.385}, "bond_angles_degrees": [103.4, 106.3, 108.1, 108.4, 113.1, 116.8]}, {"atom": "Si92", "bonds_angstrom": {"H209": 1.675, "Si100": 2.354, "Si99": 2.369, "Si83": 2.385, "Si84": 2.419}}]}, "near_atoms_in_HSE06_angstrom": {"start": {"H209": [2.11, 1.68, 1.86], "Si83": [0.5, 0.59, -1.63], "Si92": [1.88, -0.69, -0.25], "Si89": [-0.92, 1.9, -0.36], "Si99": [0.89, -2.28, 1.16], "Si104": [-2.41, 0.9, 1.13], "O107": [0.13, 2.9, 0.4], "O190": [0.17, -1.64, 2.48], "O196": [-1.83, 0.12, 2.45], "Si75": [-0.88, -0.74, -2.93], "Si100": [3.04, 0.76, 1.15], "Si88": [-2.17, -2.04, -1.46], "Ge91": [-0.72, -3.43, -0.15], "Si131": [-1.19, -1.16, 3.21], "Si74": [1.94, 2.06, -2.81], "Si84": [3.34, -1.96, -1.58], "O208": [2.1, -3.24, 1.7], "Si97": [-0.13, 4.06, 1.5], "O197": [-0.62, 3.32, 2.85], "Ge67": [0.6, -2.05, -4.26], "Si82": [3.25, 3.46, -1.39], "Ge93": [4.65, 2.07, -0.05], "Si105": [4.41, -0.28, 2.68], "O108": [1.38, 4.67, 1.49], "O200": [3.84, -1.3, 3.84], "O174": [5.01, 1.02, 3.53]}, "top, those over 0.1 Å from the start": {"H209": [0.0, 0.0, 0.0], "Si83": [0.52, 0.53, -1.52], "Si92": [2.05, -0.64, -0.13], "Si100": [2.77, 1.01, 1.37], "Ge93": [4.59, 1.99, 0.06], "Si105": [4.31, -0.2, 2.61]}, "end, those over 0.1 Å from the start": {"H209": [0.24, -0.55, 0.21], "Si92": [1.89, -0.59, -0.08], "Si99": [0.96, -2.32, 1.24], "O190": [0.21, -1.73, 2.56], "Si100": [2.74, 1.02, 1.41], "O208": [2.13, -3.34, 1.79], "Ge93": [4.58, 1.97, 0.08], "Si105": [4.3, -0.2, 2.61]}}, "other_routes_in_r²SCAN": ["Its top lies 0.11 eV over the given one's."], "in_a_second_code_eV": {"about": "r²SCAN single points on the same structures, over the start and uncorrected.", "VASP 6.6.1": {"top": 2.33, "end": 2.28}, "our DFT code": {"top": 2.32, "end": 2.27}}, "run_times": ["r²SCAN relaxation in our DFT code (208 atoms): 37 s on 16 vCPUs (AMD EPYC).", "r²SCAN single point with a search for lower states in our DFT code, 4 runs (208 atoms): 97 to 257 s each on 16 vCPUs (AMD EPYC, Intel Xeon).", "searches for saddles and their ends with a learned potential, and not DFT (208 atoms): 35 s on one shared H100.", "r²SCAN single point in our DFT code, 4 runs (208 atoms): 56 to 140 s each on 16 vCPUs (AMD EPYC, Intel Xeon).", "r²SCAN relaxation of a reaction's end in our DFT code, 8 runs (208 atoms): 98 to 179 s each on 16 vCPUs (AMD EPYC, Intel Xeon).", "r²SCAN elastic band in our DFT code, 2 runs (208 atoms): 1,967 to 2,018 s each on 16 vCPUs (AMD EPYC).", "HSE06 relaxation in our DFT code (208 atoms): 221 s on 16 vCPUs (AMD EPYC).", "HSE06 single point with a search for lower states in our DFT code, 4 runs (208 atoms): 32 to 34 s each on one H100.", "HSE06 relaxation of a reaction's end in our DFT code, 2 runs (208 atoms): 782 to 945 s each on 16 vCPUs (AMD EPYC 9755, Intel Xeon).", "HSE06 elastic band in our DFT code (208 atoms): 7,059 s on 32 vCPUs (Intel Xeon).", "HISS single point with a search for lower states in our DFT code, 3 runs (208 atoms): 44 to 45 s each on one H100.", "HISS single point with a search for lower states in our DFT code (208 atoms): 58 s on one H200.", "r²SCAN displacements of hydrogen in our DFT code, 3 runs (208 atoms): 402 to 486 s each on 16 vCPUs (AMD EPYC 9755, Intel Xeon)."]}